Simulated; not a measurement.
{"material": "amorphous SiO₂/largely crystalline HfO₂ with an oxide layer of 50% U and 50% Zr", "family": "dipole layers between amorphous silica and largely crystalline hafnia", "design": {"dopant": "U", "codopant": "Zr", "share": 50}, "added_cations_1e14_per_cm2": {"U": 3.63, "Zr": 3.63}, "method": "Learned potentials made this structure. NEP89 quenched the two films, and PET-MAD relaxed them, and then, with every mass set to 25 u, melted the middle of the stack at 5000 K, held it at 3200 K for 4.5 ps, cooled it to 1400 K in 9 ps and then to 100 K, and relaxed it. r²SCAN at 500 eV (PAW, Γ point, dipole correction) then relaxed it for up to 12 steps, towards 0.12 eV/Å. Atoms tagged 0 stayed where the potentials put them, and those tagged 2 moved as one body. The undoped stacks' and crystalline oxides' values were calculated beforehand in the DFT code, with the same PAW files. A threshold shift is the vacuum step of a blank, which is the same stack with a layer of HfO₂, less this stack's.", "check_against_measurements": "This method missed its check: for six elements, differences between mean shifts were 0.32 V off, where 0.25 was allowed and predicting no change gives 0.44. That supports a large change's direction, and not its size. The other quantities are unchecked. No measured shift was compared for U. No measured shift was compared for Zr.", "limits": "There is no silicon channel, gate metal or fixed charge, and the layer was put at the interface by hand. The potentials have no explicit long-range electrostatics. PET-MAD's energies favour large dipoles more than r²SCAN's do, so it probably exaggerates differences between layers. The slab's free faces can set its gap. The melt's height is fixed by an assumed volume for each oxide, which the added thickness mostly repeats.", "note": "This is one small glass. Its step scatters from glass to glass by 0.6 to 1.2 V, depending on the layer, so only the mean of many is a prediction. A state's shares are as the DFT code divides it among the atoms, and another division would give other shares.", "zero_of_the_shifts": "The blank only adds HfO₂ to HfO₂, which should shift nothing, yet its vacuum step lies 0.26 ± 0.05 V from that of the stack with no layer, for an unknown cause. So the zero of these shifts is unsure by about that much, and those from the blank were mostly more negative than the measured ones. This layer's mean shift is negative from the blank and positive from the stack with no layer, so the calculation doesn't show which way it moves a threshold.", "threshold_shift_of_all_cells_V": {"mean": -0.184, "standard_error": 0.067, "cells": 123, "mean_from_the_stack_with_no_layer": 0.084}, "r2SCAN": {"vacuum_step_hafnia_less_silica_eV": -1.213, "slab_gap_eV": 1.162, "highest_filled_state_shares": {"O": 0.95, "Si": 0.0, "Hf": 0.04, "U": 0.01, "Zr": 0.0}, "lowest_empty_state_shares": {"O": 0.1, "Si": 0.0, "Hf": 0.0, "U": 0.89, "Zr": 0.0}, "threshold_shift_V": 0.123, "largest_force_left_eV_per_angstrom": 0.11, "dopants": {"U": {"effective_coordination_number": 4.24, "oxygen_bond_angstrom": 1.995, "share_of_its_oxygens_on_Si": 0.32, "share_of_its_oxygens_on_Hf": 0.42}, "Zr": {"effective_coordination_number": 5.33, "oxygen_bond_angstrom": 2.089, "share_of_its_oxygens_on_Si": 0.21, "share_of_its_oxygens_on_Hf": 0.58}}, "Si_O_Si_bridges": 43, "oxygens_on_one_Si": 10, "O_O_bonds": 0}, "structure_from_the_learned_potentials": {"cell_angstrom": [10.5, 10.5, 30.0], "elements": "O O O Si O O Si Si O O O O O O Si O O Si Si O O O Si O O Si Si Si Si O O O Si Si O O O O O O O O O Si O Si O O O O O O Si Si Si O Si O Si O Si O O Si O Si Si O O O O O O O Hf Hf O O O Hf O O O Hf O Hf Hf O O O O Hf O Hf O O Hf O Hf O Hf O O Hf O Hf O O O O O O Hf O O O O Hf Hf Hf O O O O O Hf O Hf O O O Hf Hf Hf O O Hf O Hf O O O O O O O O U O Zr O U O O O O O O Zr O O O O U O O Zr O O Zr O U", "tags": "0101010001001100011110011111000000101000011100110011001110000000111100112121111221111222211111112111122221221222211122112221111212112112212211211111111111111111111111111111", "positions_angstrom": [[1.491, 1.993, 8.798], [2.222, 4.31, 10.139], [9.067, 2.102, 5.292], [5.866, 9.617, 10.812], [9.126, 8.83, 7.45], [7.907, 6.325, 15.848], [10.117, 4.784, 8.174], [3.852, 3.66, 6.461], [1.049, 8.034, 7.517], [5.296, 8.27, 10.129], [8.272, 7.332, 5.45], [5.706, 0.946, 8.019], [7.523, 2.094, 9.76], [0.299, 10.182, 8.84], [5.2, 6.271, 7.076], [8.322, 10.027, 5.255], [3.523, 3.583, 8.021], [0.734, 0.91, 9.744], [2.18, 4.703, 11.696], [8.642, 3.654, 11.576], [8.938, 8.85, 12.205], [2.605, 4.09, 5.549], [10.39, 8.672, 8.452], [1.807, 0.382, 10.851], [0.823, 7.778, 12.008], [8.558, 2.126, 11.023], [8.628, 4.963, 15.343], [9.617, 4.893, 11.288], [1.323, 4.971, 5.923], [8.034, 4.657, 5.646], [4.728, 7.453, 6.07], [4.507, 6.543, 8.523], [7.152, 0.854, 8.77], [3.943, 8.838, 6.366], [2.689, 7.944, 10.13], [4.949, 4.838, 6.371], [10.035, 4.767, 9.735], [9.481, 3.463, 7.47], [6.614, 1.457, 5.573], [8.233, 0.871, 7.551], [0.058, 4.29, 5.184], [7.047, 10.101, 9.801], [0.564, 4.829, 12.04], [4.006, 7.928, 9.196], [1.112, 4.947, 7.552], [1.286, 8.006, 5.904], [10.012, 1.635, 10.491], [3.576, 2.259, 10.401], [4.82, 10.1, 5.939], [6.773, 6.34, 7.337], [9.02, 6.353, 11.57], [9.972, 7.928, 9.8], [9.26, 3.594, 5.853], [5.319, 1.043, 6.429], [2.692, 3.027, 9.274], [6.917, 0.674, 14.74], [3.271, 0.944, 11.291], [9.29, 6.03, 7.534], [9.034, 8.709, 5.825], [0.013, 8.662, 5.176], [8.076, 6.075, 6.453], [2.578, 8.879, 5.516], [1.52, 6.485, 5.426], [8.101, 0.973, 5.928], [2.137, 2.515, 15.511], [2.407, 7.642, 11.703], [9.814, 7.762, 11.407], [3.253, 8.573, 12.697], [3.565, 8.89, 7.945], [4.25, 2.17, 6.033], [4.535, 0.036, 10.889], [8.094, 1.18, 12.231], [6.911, 5.351, 24.118], [3.61, 0.849, 17.604], [4.199, 5.588, 24.218], [9.837, 0.025, 17.388], [9.041, 1.752, 16.61], [1.065, 10.279, 18.57], [10.441, 7.478, 17.073], [4.315, 1.685, 24.257], [8.223, 0.236, 24.26], [3.217, 0.931, 12.918], [6.76, 3.902, 20.699], [8.486, 7.707, 17.309], [8.666, 9.376, 16.123], [6.98, 7.278, 23.431], [1.416, 3.544, 22.648], [5.277, 7.301, 24.65], [10.496, 3.468, 24.237], [6.179, 0.674, 20.653], [8.161, 6.362, 19.088], [3.801, 7.778, 20.379], [3.277, 10.262, 15.204], [1.016, 1.465, 19.961], [8.282, 1.383, 21.849], [4.236, 5.457, 19.803], [9.573, 9.059, 24.053], [4.161, 2.765, 19.089], [2.364, 5.096, 19.668], [9.302, 3.584, 20.157], [9.603, 8.988, 20.613], [8.039, 8.036, 24.824], [8.326, 6.161, 22.286], [9.189, 5.088, 23.811], [5.706, 1.935, 22.824], [3.301, 2.861, 17.293], [2.729, 2.095, 23.175], [4.909, 5.375, 22.403], [1.19, 2.501, 18.184], [2.344, 5.001, 23.654], [2.993, 10.477, 24.417], [8.498, 8.992, 22.342], [6.401, 3.857, 22.669], [5.692, 5.389, 17.543], [3.293, 9.079, 22.021], [2.422, 6.394, 21.289], [10.272, 6.748, 24.297], [4.188, 8.915, 23.887], [4.442, 0.819, 19.57], [7.647, 2.064, 19.937], [4.646, 3.636, 24.732], [5.507, 10.496, 24.377], [8.034, 3.275, 23.716], [10.461, 7.304, 20.844], [8.898, 9.171, 18.761], [9.438, 5.595, 20.451], [0.471, 10.239, 21.025], [9.4, 1.78, 23.594], [5.073, 2.759, 16.276], [0.221, 0.33, 24.204], [3.85, 9.37, 19.106], [6.143, 5.596, 19.447], [6.843, 0.095, 22.751], [1.664, 6.549, 17.094], [10.127, 0.041, 13.912], [2.892, 7.328, 24.113], [1.702, 0.199, 22.684], [2.783, 0.911, 20.74], [1.308, 6.806, 22.906], [5.813, 8.749, 22.484], [0.377, 1.842, 22.097], [0.054, 5.075, 22.228], [0.85, 8.775, 23.02], [3.077, 7.823, 16.477], [6.567, 1.16, 18.197], [5.558, 8.44, 14.742], [1.758, 3.461, 20.673], [5.381, 6.836, 16.09], [0.312, 5.221, 18.908], [1.643, 0.844, 14.488], [7.722, 3.414, 18.179], [8.251, 10.167, 13.692], [2.571, 3.773, 12.933], [6.276, 9.564, 12.391], [2.364, 7.142, 18.894], [2.603, 4.767, 17.566], [1.586, 5.703, 15.089], [9.471, 5.041, 13.988], [9.865, 3.432, 18.134], [9.858, 4.481, 16.358], [5.738, 7.391, 20.145], [4.589, 5.718, 14.937], [9.44, 1.329, 19.119], [6.958, 2.241, 16.535], [0.948, 10.398, 16.128], [7.505, 3.778, 15.275], [2.619, 9.678, 17.3], [2.888, 6.122, 11.92], [6.352, 7.968, 17.28], [4.491, 9.685, 13.701], [0.306, 2.457, 13.74], [0.924, 4.098, 14.374]]}, "structure_after_r2SCAN": {"cell_angstrom": [10.5, 10.5, 30.0], "elements": "O O O Si O O Si Si O O O O O O Si O O Si Si O O O Si O O Si Si Si Si O O O Si Si O O O O O O O O O Si O Si O O O O O O Si Si Si O Si O Si O Si O O Si O Si Si O O O O O O O Hf Hf O O O Hf O O O Hf O Hf Hf O O O O Hf O Hf O O Hf O Hf O Hf O O Hf O Hf O O O O O O Hf O O O O Hf Hf Hf O O O O O Hf O Hf O O O Hf Hf Hf O O Hf O Hf O O O O O O O O U O Zr O U O O O O O O Zr O O O O U O O Zr O O Zr O U", "tags": "0101010001001100011110011111000000101000011100110011001110000000111100112121111221111222211111112111122221221222211122112221111212112112212211211111111111111111111111111111", "positions_angstrom": [[1.491, 1.993, 8.798], [2.249, 4.339, 10.105], [9.067, 2.102, 5.292], [5.888, 9.585, 10.733], [9.126, 8.83, 7.45], [7.871, 5.934, 15.727], [10.117, 4.784, 8.174], [3.852, 3.66, 6.461], [1.049, 8.034, 7.517], [5.264, 8.244, 10.115], [8.272, 7.332, 5.45], [5.706, 0.946, 8.019], [7.519, 2.023, 9.834], [0.315, 10.162, 8.873], [5.2, 6.271, 7.076], [8.322, 10.027, 5.255], [3.523, 3.583, 8.021], [0.772, 0.892, 9.762], [2.222, 4.687, 11.668], [8.659, 3.574, 11.576], [8.894, 8.761, 12.118], [2.605, 4.09, 5.549], [10.39, 8.672, 8.452], [1.869, 0.373, 10.854], [0.828, 7.77, 12.007], [8.579, 2.036, 11.078], [8.593, 4.573, 15.217], [9.636, 4.811, 11.304], [1.323, 4.971, 5.923], [8.034, 4.657, 5.646], [4.728, 7.453, 6.07], [4.507, 6.543, 8.523], [7.152, 0.854, 8.77], [3.943, 8.838, 6.366], [2.658, 7.885, 10.104], [4.949, 4.838, 6.371], [10.034, 4.73, 9.74], [9.481, 3.463, 7.47], [6.614, 1.457, 5.573], [8.233, 0.871, 7.551], [0.058, 4.29, 5.184], [7.081, 10.037, 9.726], [0.603, 4.738, 12.03], [3.98, 7.913, 9.182], [1.112, 4.947, 7.552], [1.286, 8.006, 5.904], [10.03, 1.559, 10.535], [3.576, 2.274, 10.415], [4.82, 10.1, 5.939], [6.773, 6.34, 7.337], [9.068, 6.281, 11.601], [9.987, 7.864, 9.772], [9.26, 3.594, 5.853], [5.319, 1.043, 6.429], [2.699, 3.026, 9.273], [6.637, 0.287, 14.619], [3.349, 0.925, 11.282], [9.29, 6.03, 7.534], [9.034, 8.709, 5.825], [0.013, 8.662, 5.176], [8.076, 6.075, 6.453], [2.578, 8.879, 5.516], [1.52, 6.485, 5.426], [8.101, 0.973, 5.928], [2.059, 2.172, 15.402], [2.419, 7.629, 11.691], [9.84, 7.686, 11.368], [3.281, 8.604, 12.613], [3.565, 8.89, 7.945], [4.25, 2.17, 6.033], [4.625, 0.087, 10.772], [8.137, 1.104, 12.331], [6.828, 4.887, 23.981], [3.588, 0.47, 17.51], [4.116, 5.124, 24.081], [9.812, -0.363, 17.225], [8.91, 1.316, 16.386], [1.02, 9.886, 18.411], [10.406, 7.11, 16.961], [4.232, 1.221, 24.12], [8.14, -0.228, 24.123], [3.333, 0.836, 12.905], [6.678, 3.445, 20.553], [8.449, 7.315, 17.182], [8.641, 9.013, 15.917], [6.897, 6.814, 23.294], [1.334, 3.08, 22.512], [5.194, 6.837, 24.514], [10.414, 3.004, 24.1], [6.092, 0.254, 20.496], [8.141, 5.984, 18.939], [3.761, 7.323, 20.244], [3.289, 9.971, 15.141], [0.927, 1.035, 19.843], [8.211, 0.919, 21.69], [4.213, 5.106, 19.671], [9.49, 8.594, 23.916], [3.931, 2.416, 19.04], [2.363, 4.599, 19.551], [9.236, 3.162, 20.021], [9.497, 8.55, 20.47], [7.956, 7.572, 24.687], [8.243, 5.697, 22.15], [9.106, 4.624, 23.675], [5.623, 1.47, 22.687], [3.213, 2.465, 17.195], [2.646, 1.63, 23.039], [4.826, 4.911, 22.266], [1.124, 2.078, 18.033], [2.262, 4.536, 23.518], [2.911, 10.013, 24.28], [8.415, 8.527, 22.206], [6.318, 3.392, 22.533], [5.665, 5.039, 17.402], [3.208, 8.614, 21.882], [2.334, 5.908, 21.14], [10.189, 6.284, 24.16], [4.105, 8.45, 23.75], [4.334, 0.415, 19.471], [7.588, 1.647, 19.814], [4.563, 3.171, 24.595], [5.424, 10.031, 24.241], [7.951, 2.811, 23.579], [10.383, 6.889, 20.724], [8.859, 8.798, 18.585], [9.395, 5.178, 20.337], [0.361, 9.791, 20.861], [9.317, 1.316, 23.457], [5.016, 2.433, 16.199], [0.138, -0.134, 24.068], [3.784, 8.962, 18.994], [6.113, 5.195, 19.304], [6.76, -0.369, 22.615], [1.632, 6.164, 17.013], [10.075, -0.184, 13.823], [2.809, 6.864, 23.976], [1.619, -0.266, 22.547], [2.68, 0.464, 20.629], [1.226, 6.341, 22.769], [5.73, 8.285, 22.347], [0.289, 1.381, 21.957], [-0.029, 4.616, 22.089], [0.768, 8.31, 22.883], [3.054, 7.441, 16.378], [6.443, 0.842, 18.078], [5.555, 8.054, 14.504], [1.655, 3.001, 20.541], [5.357, 6.49, 15.934], [0.285, 4.797, 18.799], [1.663, 0.511, 14.349], [7.682, 3.029, 18.017], [8.209, 9.966, 13.657], [2.622, 3.681, 12.845], [6.323, 9.477, 12.298], [2.329, 6.708, 18.782], [2.54, 4.364, 17.429], [1.547, 5.378, 14.976], [9.45, 4.678, 13.872], [9.84, 3.055, 18.02], [9.813, 4.067, 16.224], [5.722, 7.002, 19.972], [4.6, 5.323, 14.819], [9.375, 0.947, 18.92], [6.881, 1.892, 16.412], [0.929, 10.036, 15.956], [7.448, 3.405, 15.136], [2.592, 9.304, 17.171], [2.885, 6.11, 11.956], [6.325, 7.652, 17.086], [4.632, 9.558, 13.716], [0.421, 2.16, 13.476], [0.945, 3.779, 14.237]]}, "run_times": ["melt and quench of 2 cells with the learned potential PET-MAD, 64 runs (172 atoms): 4,223 to 6,069 s each on 4 vCPUs (AMD EPYC).", "r²SCAN relaxation, 127 runs (172 atoms): 439 to 5,403 s each on 16 vCPUs (AMD EPYC, Intel Xeon).", "HSE06 single point, 4 runs (172 atoms): 706 to 1,193 s each on 16 vCPUs (AMD EPYC, Intel Xeon)."]}